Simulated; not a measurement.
{"formula": "Sc4Zr2Ge3C3", "space_group": "C2/c", "property": "electric field gradients and quadrupole couplings", "method": {"name": "r²SCAN", "program": "dft", "known_error": "In our tests on 74 crystals, 83 quadrupole couplings of various elements lay typically 10% from the measured ones, and within 25% four times in five, though small ones can be far off."}, "notes": ["The gradients are for atoms at rest. Vzz is the tensor's principal value of largest size. A coupling is the size of eQVzz/h, for the isotope's tabulated quadrupole moment Q (Stone, IAEA, INDC(NDS)-0833, 2021). A site's number counts its element's sites in the structure's order."], "caution": "Some of these results are doubtful; see the notes after them.", "values": {"sites": {"Sc1": {"Vzz_1e21_V_per_m2": 1.9, "asymmetry": 0.17, "Vzz_axis": "at 82° to its shortest bond (to C)", "isotope": "45Sc", "quadrupole_coupling_size_MHz": 10.1, "highest_NQR_line_MHz": 2.16}, "Sc2": {"Vzz_1e21_V_per_m2": 2.54, "asymmetry": 0.1, "Vzz_axis": "towards a neighbouring C", "isotope": "45Sc", "quadrupole_coupling_size_MHz": 13.5, "highest_NQR_line_MHz": 2.89}, "Zr": {"Vzz_1e21_V_per_m2": 3.99, "asymmetry": 0.4, "isotope": "91Zr", "quadrupole_coupling_size_MHz": 17.0, "highest_NQR_line_MHz": 4.95}, "Ge1": {"Vzz_1e21_V_per_m2": -20.2, "asymmetry": 0.52, "isotope": "73Ge", "quadrupole_coupling_size_MHz": 95.7, "highest_NQR_line_MHz": 15.6}, "Ge2": {"Vzz_1e21_V_per_m2": -21.1, "asymmetry": 0.57, "isotope": "73Ge", "quadrupole_coupling_size_MHz": 100, "highest_NQR_line_MHz": 16.3}, "C1": {"Vzz_1e21_V_per_m2": -0.62, "asymmetry": 0.38}, "C2": {"Vzz_1e21_V_per_m2": 0.46, "asymmetry": 0.33}}}, "structure": {"cell": {"a": 10.077, "b": 5.79, "c": 14.168, "beta": 103.76}, "sites": [["Sc", "8f", 0.1154, 0.0774, 0.0911], ["Sc", "8f", 0.2203, 0.083, 0.409], ["Zr", "8f", 0.0543, 0.4114, 0.9104], ["Ge", "4e", 0, 0.962, 0.25], ["Ge", "8f", 0.1386, 0.3844, 0.2495], ["C", "4c", 0.25, 0.25, 0], ["C", "8f", 0.0811, 0.2596, 0.5011]], "relaxed_in": "r²SCAN", "starting_structure": "a calculated one from the Open Quantum Materials Database"}, "ground_state": {"method": "r²SCAN", "program": "dft", "energy_above_hull_meV_per_atom": 66, "magnetic_order": "none"}, "notes_on_the_results": {"notes": ["At Zr, Ge1, Ge2, C1 and C2, a coarser mesh of k-points may change the gradient by up to a quarter, or by 0.04 × 10²¹ V/m² where it is small."]}, "run_times": {"this_property": ["r²SCAN single point with electric field gradients, 2 runs (24 atoms): 28 s (243 k-points) and 66 s (484 k-points) on 16 vCPUs (Intel Xeon)."]}}